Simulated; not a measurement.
{"formula": "SbTe2", "space_group": "P-3m1", "property": "orbital make-up of the electronic states", "method": {"name": "r²SCAN+rVV10, with Löwdin's projections of the states", "program": "our DFT code", "known_error": "In our tests on 61 crystals, our DFT code and VASP agreed within 0.05 eV on a centre and 1 point on a share nine times in ten, but another choice of orbitals often changes a share by 10 to 60% of itself, and typically moves a centre by 0.1 eV, or by 0.3 for an early metal's d and 0.7 for a metal's p."}, "notes": ["Our DFT code projects the states on free atoms' orbitals, made orthogonal by Löwdin's method, and our own script averages over energy, so counts and shares are approximate.", "A shell's centre is the mean energy of the middle 80% of its filled states, over all its element's atoms, and its marks are the means around their 10% and 90% points. Its count includes its share of the bonds, so a formally empty shell has one too.", "Energies are from the Fermi level, and states are counted down to −17 eV. A shell may have gaps between its marks, so its centre is a mean and needn't be a level. Weight in a distant band can pull a mark far out, and the centre too.", "Densities of states are of both spins, and are converged to about 5%, except beside narrow peaks and in dips. Those at the Fermi level are averaged over about 0.1 eV, so beside a steep edge they take in its tail.", "The rest of the states lies in shells that aren't named, such as most elements' outer s, or in no orbital, as between the atoms.", "These states are calculated without spin–orbit coupling, which would split Sb 5p and Te 5p."], "values": {"filled_shells": {"Sb 5s": {"electrons_per_atom": 1.8, "centre_eV": -9.15, "lower_mark_eV": -12.6, "upper_mark_eV": -3.1}, "Sb 5p": {"electrons_per_atom": 2.8, "centre_eV": null, "lower_mark_eV": null, "upper_mark_eV": -1.7}, "Te 5s": {"electrons_per_atom": 1.9, "centre_eV": -10.87, "lower_mark_eV": -12.5, "upper_mark_eV": -6.5}, "Te 5p": {"electrons_per_atom": 4.2, "centre_eV": -2.39, "lower_mark_eV": -5.6, "upper_mark_eV": -0.5}}, "states_at_the_fermi_level_per_eV_per_atom": 0.68, "mean_states_per_eV_per_atom_in_ranges_from_the_fermi_level": {"−1.5 to 0 eV": 0.78, "−0.3 to 0 eV": 0.66, "0 to 0.3 eV": 0.57, "0 to 1.5 eV": 0.22}, "shares_at_the_fermi_level_percent": {"Te 5p": 80, "Sb 5s": 12, "Sb 5p": 4, "Te 5s": 1, "the rest": 3}, "states_at_the_fermi_level_per_eV_per_atom_of_its_element": {"Sb 5s": 0.24, "Sb 5p": 0.084, "Te 5s": 0.01, "Te 5p": 0.82}}, "structure": {"cell": {"a": 4.123, "c": 6.481}, "sites": [["Sb", "1a", 0, 0, 0], ["Te", "2d", "1/3", "2/3", 0.2857]], "relaxed_in": "r²SCAN+rVV10", "starting_structure": "a calculated one from the Materials Project"}, "ground_state": {"method": "r²SCAN+rVV10", "program": "our DFT code", "energy_above_hull_meV_per_atom": 64, "magnetic_order": "none"}, "notes_on_the_results": {"notes": ["Part of Sb 5p lies far down, among the s bands, which pull its lower mark down to −9.9 eV, and can pull its centre too, which comes out at −3.98 eV, so neither is given as a value.", "Within 1.5 eV of the Fermi level the density of states, per eV and atom and averaged over about 0.1 eV, is highest (1.00) at −0.70 eV. Within 1.5 eV of the Fermi level it is lowest (0.000) at +1.45 eV."]}, "run_times": {"this_property": ["Our DFT code, r²SCAN+rVV10 single point with density of states (3 atoms, 600 k-points, 3,240-point k-mesh for the density of states): 15 s on 4 vCPUs (AMD EPYC)."]}}